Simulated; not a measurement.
{"formula": "C6H4F2", "space_group": "P2_1/c", "property": "refractive index and optical absorption", "method": {"name": "r²SCAN+rVV10 by independent particles, moved to HSE06's gap, without excitons, local fields, phonons or spin–orbit coupling", "program": "dft", "known_error": "In our tests on three crystals of molecules or rare-gas atoms the refractive index was 6 to 9% too high, partly because their relaxed cells are denser than the measured ones."}, "notes": ["Local fields, which are strong in a molecule or a molecular ion, would lower the index most along its bonds, and can halve the birefringence.", "The onsets rest on HSE06's gap, which is too narrow in such crystals, and leave out excitons, which lower a real edge and so take back much of that error, or reverse it. In our two tests, that gap lay 0.3 and 0.4 eV above the measured edge of absorption.", "Coordinates of k are in the reciprocal axes of the conventional cell.", "The remaining notes are on the crystal's structure and ground state.", "In a crystal of molecules, the gap in r²SCAN+rVV10 was typically 35 to 45% narrower than by G₀W₀ in our tests."], "structure": {"cell": {"a": 7.273, "b": 5.77, "c": 12.164, "beta": 112.54}, "sites": [["C", "4e", 0.1582, 0.1676, 0.1683], ["C", "4e", 0.1708, 0.1932, 0.2849], ["C", "4e", 0.2304, 0.5314, 0.6341], ["C", "4e", 0.2552, 0.017, 0.3651], ["C", "4e", 0.316, 0.7081, 0.7157], ["C", "4e", 0.3267, 0.682, 0.831], ["H", "4e", 0.0926, 0.1954, 0.6044], ["H", "4e", 0.116, 0.1538, 0.8141], ["H", "4e", 0.2231, 0.549, 0.5439], ["H", "4e", 0.3742, 0.6358, 0.1915], ["F", "4e", 0.2661, 0.0323, 0.4779], ["F", "4e", 0.4036, 0.6508, 0.4123]], "relaxed_in": "r²SCAN+rVV10", "starting_structure": "a measured one from the Crystallography Open Database"}, "values": {"refractive_index_at_long_wavelengths": 1.71, "electronic_permittivity": 2.93, "refractive_index_at_589_nm": 1.75, "refractive_index_at_589_nm_by_polarisation": {"nearly perpendicular to the bc plane": 1.56, "along b": 1.8, "at 7° from c": 1.88}, "birefringence_at_long_wavelengths": 0.291, "birefringence_at_589_nm": 0.319, "abbe_number": 26, "onset_of_direct_absorption_at_1_per_μm_eV": 5.46, "onset_above_band_gap_eV": 0.01, "onset_of_direct_absorption_at_10_per_μm_eV": 5.53, "direct_absorption_at_589_nm_per_μm": 0, "efficiency_of_an_ideal_solar_cell_0.5_μm_thick_by_direct_absorption_percent": 0.0}, "ground_state": {"method": "r²SCAN+rVV10", "program": "dft", "energy_above_hull_meV_per_atom": 263, "magnetic_order": "none"}, "notes_on_the_results": {"notes": ["Every transition is moved up by 0.85 eV, which makes the least direct gap 5.46 eV, as in HSE06. That is also its band gap, to within 0.02 eV.", "The transition across r²SCAN+rVV10's least direct gap, at a point near k = (0.5, 0.42, 0), is weak: its Kane energy 2|p|²/m is 0.23 eV, as a mean over polarisations. The first transition at that point whose mean Kane energy is 1 eV or more lies 0.05 eV higher. But absorption is strong just above that gap, so the transition across the least direct gap doesn't describe the edge.", "The polarisations' onsets lie close together: their spread, from where one reaches 1 per μm to where all do, is 0.07 eV.", "Up to 12 eV, the mean ε₂, smoothed by 0.1 eV, has peaks of 8.7 at 6.2 eV and 1.8 at 11.6 eV.", "The remaining notes are on the crystal's structure and ground state.", "Its volume ends 7% smaller than in the measured structure from which it began. The calculation leaves out thermal and zero-point expansion.", "Another structure of this formula, in space group C2/c, made of separate C₆H₄F₂ molecules whose atoms are bonded differently, lies 11 meV per atom below the crystal."]}, "run_times": {"this_property": ["HSE06 single point with band energies (48 atoms, 12 k-points, bands at 8 k-points): 23 s on 16 vCPUs (AMD EPYC).", "r²SCAN+rVV10 single point with independent-particle optics (48 atoms, 36 k-points, 18-point k-mesh for the optics, 199 bands, k·p interpolation between the k-points): 22 s on 16 vCPUs (Intel Xeon).", "r²SCAN+rVV10 single point with independent-particle optics (48 atoms, 36 k-points, 1 k-point for the optics, 78 empty bands): 17 s on 16 vCPUs (Intel Xeon).", "Together these used 17 vCPU-minutes."]}}